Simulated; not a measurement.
{"formula": "ZrPt5Zn4", "space_group": "P4/mmm", "property": "electric field gradients and quadrupole couplings", "method": {"name": "r²SCAN", "program": "dft", "known_error": "These runs use the DFT code's usual PAW data, as the ground state did."}, "notes": ["The gradients are for atoms at rest. Vzz is the tensor's principal value of largest size. A coupling is the size of eQVzz/h, for the isotope's tabulated quadrupole moment Q (Stone, IAEA, INDC(NDS)-0833, 2021). A site's number counts its element's sites in the structure's order.", "Spin–orbit coupling is left out, which can move the gradients at and beside Pt. In our tests it moved some heavy elements' by next to nothing, and Bi's in Bi₂Se₃ by over half.", "The gradients are those of the magnetic state, whose order, uneven filling of the orbitals or slight distortion can give a site a gradient or an asymmetry that the structure's symmetry forbids. Where it makes a site's atoms differ, the largest is given. An NQR line leaves out the hyperfine field of that order, which would split it."], "caution": "Some of these results are doubtful; see the notes after them.", "structure": {"cell": {"a": 3.045, "c": 16.1}, "sites": [["Zr", "1a", 0, 0, 0], ["Pt", "1d", 0.5, 0.5, 0.5], ["Pt", "2h", 0.5, 0.5, 0.1201], ["Pt", "2h", 0.5, 0.5, 0.3121], ["Zn", "2g", 0, 0, 0.2165], ["Zn", "2g", 0, 0, 0.4058]], "relaxed_in": "r²SCAN", "starting_structure": "a calculated one from the Alexandria database"}, "values": {"sites": {"Zr": {"Vzz_1e21_V_per_m2": -3.69, "asymmetry": 0.0, "isotope": "91Zr", "quadrupole_coupling_size_MHz": 15.7, "highest_NQR_line_MHz": 4.72}, "Pt1": {"Vzz_1e21_V_per_m2": -1.31, "asymmetry": 0.0, "Vzz_axis": "along c"}, "Pt2": {"Vzz_1e21_V_per_m2": -6.9, "asymmetry": 0.0, "Vzz_axis": "along c"}, "Pt3": {"Vzz_1e21_V_per_m2": -2.96, "asymmetry": 0.0, "Vzz_axis": "along c"}, "Zn1": {"Vzz_1e21_V_per_m2": -0.04, "asymmetry": 0.0, "isotope": "67Zn", "quadrupole_coupling_size_MHz": 0.132, "highest_NQR_line_MHz": 0.04}, "Zn2": {"Vzz_1e21_V_per_m2": 0.44, "asymmetry": 0.0, "isotope": "67Zn", "quadrupole_coupling_size_MHz": 1.29, "highest_NQR_line_MHz": 0.388}}}, "ground_state": {"method": "r²SCAN", "program": "dft", "energy_above_hull_meV_per_atom": 75, "magnetic_order": "ferromagnetic", "kind_of_order_is_decided_in_this_method": false}, "notes_on_the_results": {"notes": ["At Pt1, a coarser mesh of k-points changes the gradient by 10%.", "By Löwdin's projections in the DFT code, Pt1's d orbitals hold 9.35 electrons, and dxy + dx²−y² − (dxz + dyz)/2 − dz² is +0.01, with z along the axis of Vzz; Pt2's d orbitals hold 9.12 electrons, and dxy + dx²−y² − (dxz + dyz)/2 − dz² is 0.00, with z along the axis of Vzz; Pt3's d orbitals hold 9.35 electrons, and dxy + dx²−y² − (dxz + dyz)/2 − dz² is 0.00, with z along the axis of Vzz. These counts move charge from anions to cations, so they compare only between sites with like neighbours, and to about 0.03 electron. A positive imbalance makes Vzz more positive, but uneven p orbitals, which aren't counted, often outweigh it.", "The gradient at Pt1, Pt2 and Pt3 is what is left of large parts that cancel.", "At Zr, Zn1 and Zn2, a coarser mesh of k-points may change the gradient by up to a quarter, or by 0.04 × 10²¹ V/m² where it is small.", "We haven't compared a gradient at Pt1, Pt2 and Pt3 with measurement, so the known error doesn't cover it.", "The remaining notes are on the crystal's structure and ground state.", "The magnetic order is undecided, since the lowest states are too close to rank with confidence. DFT often gives a metal weak moments that the real one lacks, so this one's may not be real."]}, "run_times": {"this_property": ["r²SCAN single point with electric field gradients (10 atoms, 2,646 k-points, spin-polarised): 52 s on 16 vCPUs (Intel Xeon).", "r²SCAN single point with electric field gradients on a coarser k-mesh as a check (10 atoms, 1,350 k-points, spin-polarised): 1.9 min on 4 vCPUs (Intel Xeon).", "r²SCAN single point (10 atoms, 576 k-points, spin-polarised): 94 s on 4 vCPUs (AMD EPYC).", "Together these used 28 vCPU-minutes."]}}